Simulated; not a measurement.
{"formula": "CuNiSe3", "space_group": "C2/m", "property": "electric field gradients and quadrupole couplings", "method": {"name": "r²SCAN", "program": "our DFT code", "known_error": "In our tests on 74 crystals, 83 quadrupole couplings of various elements lay typically 10% from the measured ones, and within 25% four times in five, though small ones can be far off."}, "notes": ["The gradients are for atoms at rest. Vzz is the tensor's principal value of largest size. A coupling is the size of eQVzz/h, for the isotope's tabulated quadrupole moment Q (Stone, IAEA, INDC(NDS)-0833, 2021). A site's number counts its element's sites in the structure's order.", "The gradient at Ni is less sure than the known error says. In our repeats of gradients over 0.3 × 10²¹ V/m² that passed our other checks, our DFT code's and VASP's sizes differed by over a quarter at 17 of 48 sites of Ni and 12 of 44 of Ir, against 4% of all others."], "caution": "Some of these results are doubtful; see the notes after them.", "structure": {"cell": {"a": 11.403, "b": 3.643, "c": 9.79, "beta": 113.37}, "sites": [["Cu", "4i", 0.1583, 0, 0.4432], ["Ni", "4i", 0.3464, 0, 0.1615], ["Se", "4i", -0.0029, 0, 0.2035], ["Se", "4i", 0.3013, 0, 0.9031], ["Se", "4i", 0.3564, 0, 0.4108]], "relaxed_in": "r²SCAN", "starting_structure": "a calculated one from the Alexandria database"}, "values": {"sites": {"Cu": {"Vzz_1e21_V_per_m2": -2.42, "asymmetry": 0.71, "Vzz_axis": "towards a neighbouring Se", "isotope": "63Cu", "quadrupole_coupling_size_MHz": 12.9, "highest_NQR_line_MHz": 6.96}, "Ni": {"Vzz_1e21_V_per_m2": 1.48, "asymmetry": 0.55, "isotope": "61Ni", "quadrupole_coupling_size_MHz": 5.79, "highest_NQR_line_MHz": 3.04}, "Se1": {"Vzz_1e21_V_per_m2": -19.7, "asymmetry": 0.49}, "Se2": {"Vzz_1e21_V_per_m2": 3.07, "asymmetry": 0.44}, "Se3": {"Vzz_1e21_V_per_m2": -10.5, "asymmetry": 0.57}}}, "ground_state": {"method": "r²SCAN", "program": "our DFT code", "energy_above_hull_meV_per_atom": 55, "magnetic_order": "none"}, "notes_on_the_results": {"notes": ["By Löwdin's projections, Cu's d orbitals hold 9.67 electrons, and dxy + dx²−y² − (dxz + dyz)/2 − dz² is −0.01, with z along the axis of Vzz. These counts move charge from anions to cations, so they compare only between sites with like neighbours, and to about 0.03 electron. A positive imbalance makes Vzz more positive, but uneven p orbitals, which aren't counted, often outweigh it.", "At Ni, Se1, Se2 and Se3, a coarser mesh of k-points may change the gradient by up to a quarter, or by 0.04 × 10²¹ V/m² where it is small."]}, "run_times": {"this_property": ["Our DFT code, r²SCAN single point with electric field gradients, 2 runs (10 atoms): 15 s (972 k-points) and 35 s (2,304 k-points) on 16 vCPUs (AMD EPYC).", "Our DFT code, r²SCAN single point (10 atoms, 540 k-points): 27 s on 16 vCPUs (Intel Xeon).", "Together these used 21 vCPU-minutes."]}}